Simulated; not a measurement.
{"formula": "Ni3Rh4Si", "space_group": "I4/mmm", "property": "electric field gradients and quadrupole couplings", "method": {"name": "r²SCAN", "program": "our DFT code", "known_error": "In our tests on 74 crystals, none a known magnet or with a U, 83 quadrupole couplings lay typically 10% from the measured ones, but small ones can be far off, and in four salts with nearly degenerate d orbitals Fe's Mössbauer splittings were mostly 1.6 to 3 times too large."}, "notes": ["The gradients are for atoms at rest. Vzz is the tensor's principal value of largest size. A coupling is the size of eQVzz/h, for the isotope's tabulated quadrupole moment Q (Stone, IAEA, INDC(NDS)-0833, 2021). A site's number counts its element's sites in the structure's order.", "The gradients are those of the magnetic state, whose order, uneven filling of the orbitals or slight distortion can give a site a gradient or an asymmetry that the structure's symmetry forbids. Where it makes a site's atoms differ, the largest is given. An NQR line leaves out the hyperfine field of that order, which would split it.", "The remaining notes are on the crystal's structure and ground state.", "r²SCAN can give a metal moments that are too large, or that the real one lacks, and can choose the wrong order."], "caution": "Some of these results are doubtful; see the notes after them.", "structure": {"cell": {"a": 4.007, "c": 12.357}, "sites": [["Ni", "2a", 0, 0, 0], ["Ni", "4e", 0, 0, 0.2471], ["Rh", "8g", 0, 0.5, 0.1197], ["Si", "2b", 0, 0, 0.5]], "relaxed_in": "r²SCAN", "starting_structure": "a calculated one from the Alexandria database"}, "values": {"sites": {"Ni1": {"Vzz_1e21_V_per_m2": 2.82, "asymmetry": 0.0, "Vzz_axis": "along c", "isotope": "61Ni", "quadrupole_coupling_size_MHz": 11.0, "highest_NQR_line_MHz": 5.51}, "Ni2": {"Vzz_1e21_V_per_m2": -1.8, "asymmetry": 0.0, "Vzz_axis": "along c", "isotope": "61Ni", "quadrupole_coupling_size_MHz": 7.05, "highest_NQR_line_MHz": 3.53}, "Rh": {"Vzz_1e21_V_per_m2": -0.69, "asymmetry": 0.43}, "Si": {"Vzz_1e21_V_per_m2": -0.1, "asymmetry": 0.0}}}, "ground_state": {"method": "r²SCAN", "program": "our DFT code", "energy_above_hull_meV_per_atom": 68, "magnetic_order": "ferrimagnetic", "kind_of_order_is_decided_in_this_method": false}, "notes_on_the_results": {"notes": ["By Löwdin's projections, Ni1's d orbitals hold 8.71 electrons, and dxy + dx²−y² − (dxz + dyz)/2 − dz² is +0.10, with z along the axis of Vzz; Ni2's d orbitals hold 8.65 electrons, and dxy + dx²−y² − (dxz + dyz)/2 − dz² is −0.08, with z along the axis of Vzz. These counts move charge from anions to cations, so they compare only between sites with like neighbours, and to about 0.03 electron. A positive imbalance makes Vzz more positive, but uneven p orbitals, which aren't counted, often outweigh it.", "The gradient at Ni1 and Ni2 is less sure than the known error says. In our repeats of gradients over 0.3 × 10²¹ V/m² that passed our other checks, our DFT code's and VASP's sizes differed by over a quarter at 17 of 48 sites of Ni and 12 of 44 of Ir, against 4% of all others.", "At Rh and Si, a coarser mesh of k-points may change the gradient by up to a quarter, or by 0.04 × 10²¹ V/m² where it is small.", "The remaining notes are on the crystal's structure and ground state.", "The magnetic order is undecided, since the lowest states are too close to rank with confidence."]}, "run_times": {"this_property": ["Our DFT code, r²SCAN single point with electric field gradients, 2 runs (8 atoms, spin-polarised): 59 s (1,944 k-points) and 2.3 min (4,000 k-points) on 16 vCPUs (Intel Xeon).", "Our DFT code, r²SCAN single point (8 atoms, 864 k-points, spin-polarised): 2.6 min on 4 vCPUs (Intel Xeon).", "Together these used 63 vCPU-minutes."]}}